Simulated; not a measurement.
{"material": "amorphous SiO₂/largely crystalline HfO₂ with an oxide layer of 50% Be and 50% Nb, at 10.9×10¹⁴ cations/cm²", "family": "thinner and thicker dipole layers between amorphous silica and largely crystalline hafnia", "design": {"dopant": "Nb", "codopant": "Be", "share": 50, "cations": 12}, "added_cations_1e14_per_cm2": {"Be": 5.44, "Nb": 5.44}, "method": "Learned potentials made this structure. NEP89 quenched the two films, and PET-MAD relaxed them, and then, with every mass set to 25 u, melted the middle of the stack at 5000 K, held it at 3200 K for 4.5 ps, cooled it to 1400 K in 9 ps and then to 100 K, and relaxed it. r²SCAN at 500 eV (PAW, Γ point, dipole correction) then relaxed it for up to 12 steps, towards 0.12 eV/Å. Atoms tagged 0 stayed where the potentials put them, and those tagged 2 moved as one body. The undoped stacks' and crystalline oxides' values were calculated beforehand in the DFT code, with the same PAW files. A threshold shift is the vacuum step of a blank, which is the same stack with a layer of HfO₂, less this stack's. The blank's layer has as many cations as this one. What HSE06 adds to the blank is taken from a blank with eight. No cell was tested for whether bonds still join the silica to the hafnia.", "check_against_measurements": "At this dose the method failed its check. With La, Al and Y, mean shifts from the blank were 0.37 V off, where predicting no shift gives 0.29, though the three came out in the measured order. From the stack with no layer, which wasn't the check's zero, they were 0.20 V off. The measured values were interpolated or scaled from other doses, and the other elements and quantities are unchecked at this one. No measured shift was compared for Be. No measured shift was compared for Nb.", "limits": "There is no silicon channel, gate metal or fixed charge, and the layer was put at the interface by hand. The potentials have no explicit long-range electrostatics. PET-MAD's energies favour large dipoles more than r²SCAN's do, so it probably exaggerates differences between layers. The slab's free faces can set its gap. The melt's height is fixed by an assumed volume for each oxide, which the added thickness mostly repeats.", "note": "This is one small glass. Its step scatters from glass to glass by 0.6 to 1.2 V, depending on the layer, so only the mean of many is a prediction. A state's shares are as the DFT code divides it among the atoms, and another division would give other shares.", "zero_of_the_shifts": "The blank only adds HfO₂ to HfO₂, which should shift nothing, yet its vacuum step lies 0.41 ± 0.05 V from that of the stack with no layer, for an unknown cause. So the zero of these shifts is unsure by about that much, and those from the blank were mostly more negative than the measured ones. This layer's mean shift is negative from the blank and positive from the stack with no layer, so the calculation doesn't show which way it moves a threshold.", "threshold_shift_of_all_cells_V": {"mean": -0.128, "standard_error": 0.07, "cells": 126, "mean_from_the_stack_with_no_layer": 0.292}, "r2SCAN": {"vacuum_step_hafnia_less_silica_eV": -2.369, "slab_gap_eV": 2.729, "highest_filled_state_shares": {"O": 0.95, "Si": 0.03, "Hf": 0.0, "Nb": 0.0, "Be": 0.02}, "lowest_empty_state_shares": {"O": 0.29, "Si": 0.0, "Hf": 0.01, "Nb": 0.68, "Be": 0.01}, "threshold_shift_V": 0.324, "largest_force_left_eV_per_angstrom": 0.118, "dopants": {"Be": {"effective_coordination_number": 3.11, "oxygen_bond_angstrom": 1.585, "share_of_its_oxygens_on_Si": 0.47, "share_of_its_oxygens_on_Hf": 0.32}, "Nb": {"effective_coordination_number": 4.72, "oxygen_bond_angstrom": 1.938, "share_of_its_oxygens_on_Si": 0.28, "share_of_its_oxygens_on_Hf": 0.36}}, "Si_O_Si_bridges": 41, "oxygens_on_one_Si": 14, "O_O_bonds": 0}, "structure_from_the_learned_potentials": {"cell_angstrom": [10.5, 10.5, 30.0], "elements": "O O O O Si O O Si O O O Si O O Si O O Si O O O O O O O O O O Si O Si O Si O O Si O Si O O O O Si O Si O O Si O O Si Si Si O O Si O O O O O Si Si O Si Si O Si Si Si O O O O O O O O O O Hf Hf Hf Hf Hf O Hf O O Hf Hf O O O O O O O O Hf O O O Hf Hf O Hf O O Hf Hf O Hf O O Hf O O O O O O Hf O O Hf Hf Hf O O Hf Hf Hf O Hf O O O O O O O O O O O O Nb Nb O Be Be O O O O Nb O O Nb O Nb O O Be O O O O O Nb O O Be Be O Be", "tags": "010000101011000010001100101101100111011101101010101010001111111000110110212121212221211122121222221122121221111222212111122112112111222211111221111111111111111111111111111111111", "positions_angstrom": [[1.927, 1.31, 7.779], [7.009, 0.525, 11.043], [3.949, 4.829, 6.008], [0.362, 1.265, 5.658], [1.901, 1.433, 6.146], [4.692, 8.739, 5.524], [3.011, 4.751, 13.631], [2.369, 4.428, 6.138], [2.212, 9.667, 17.049], [0.579, 6.617, 7.582], [0.787, 4.005, 12.133], [3.441, 6.425, 13.397], [9.398, 4.539, 7.359], [5.057, 4.369, 8.208], [8.849, 8.543, 6.204], [2.846, 0.21, 5.632], [0.747, 9.203, 12.155], [0.757, 1.27, 8.895], [10.086, 7.746, 5.482], [2.122, 8.178, 6.003], [8.134, 9.575, 12.819], [8.235, 5.714, 12.217], [7.41, 8.107, 5.571], [7.438, 3.297, 8.584], [5.392, 2.522, 10.175], [5.612, 6.641, 6.817], [4.917, 7.839, 9.558], [2.854, 8.652, 10.827], [5.364, 5.053, 6.778], [8.899, 7.018, 15.963], [0.79, 8.211, 13.413], [6.166, 9.104, 7.642], [8.04, 3.655, 7.107], [9.977, 7.263, 13.513], [0.458, 5.056, 9.69], [9.091, 7.886, 9.381], [9.86, 1.13, 8.091], [7.24, 9.461, 11.503], [4.806, 0.997, 12.337], [0.656, 2.488, 9.932], [2.357, 2.89, 5.584], [8.032, 8.734, 10.28], [8.118, 5.201, 10.696], [6.804, 4.389, 6.297], [3.701, 3.757, 14.824], [1.598, 4.3, 7.593], [5.698, 8.799, 11.772], [5.981, 8.136, 6.334], [8.398, 4.333, 14.816], [1.528, 5.65, 5.383], [5.48, 1.043, 10.861], [9.491, 1.085, 6.504], [6.059, 3.732, 9.342], [8.904, 10.156, 6.052], [3.611, 9.394, 7.83], [0.962, 7.053, 6.064], [4.324, 6.841, 14.622], [0.14, 8.145, 9.871], [8.652, 6.329, 9.646], [1.151, 10.497, 9.833], [6.944, 7.093, 14.011], [5.83, 9.991, 15.78], [4.386, 8.022, 11.08], [8.875, 8.168, 7.778], [4.966, 9.235, 8.721], [0.256, 5.11, 8.097], [4.147, 6.666, 11.952], [0.142, 3.813, 10.695], [3.306, 9.262, 6.23], [1.266, 9.097, 10.617], [4.91, 0.016, 9.709], [8.444, 2.309, 6.284], [2.525, 6.645, 24.555], [2.534, 0.254, 20.983], [2.521, 1.396, 24.558], [6.362, 6.435, 18.834], [6.022, 9.085, 24.613], [9.902, 2.804, 20.055], [4.27, 1.435, 22.603], [6.052, 5.557, 21.025], [9.523, 5.274, 23.083], [4.273, 2.689, 24.188], [0.774, 7.937, 24.185], [9.464, 4.479, 18.951], [7.772, 7.938, 24.185], [1.189, 5.085, 18.791], [0.728, 6.858, 20.434], [9.451, 0.431, 20.965], [7.772, 1.438, 22.603], [0.773, 2.687, 24.186], [0.856, 1.612, 20.542], [2.523, 9.086, 24.617], [9.563, 9.555, 17.204], [0.774, 4.159, 22.797], [0.769, 1.437, 22.601], [2.523, 3.837, 24.615], [9.522, 6.642, 24.555], [7.77, 6.688, 22.6], [4.292, 8.326, 18.915], [4.152, 1.636, 20.528], [6.021, 6.644, 24.555], [9.523, 3.833, 24.609], [2.499, 7.991, 20.63], [2.525, 0.024, 23.088], [9.52, 9.645, 19.221], [6.022, 1.396, 24.558], [6.023, 5.274, 23.084], [4.192, 0.323, 19.048], [9.629, 5.508, 20.885], [7.707, 7.035, 20.474], [5.873, 9.592, 19.259], [7.772, 9.411, 22.797], [6.023, 0.024, 23.088], [9.523, 9.082, 24.609], [6.023, 3.836, 24.612], [7.812, 1.895, 20.534], [4.271, 6.686, 22.598], [0.676, 4.013, 14.851], [6.117, 0.348, 20.877], [2.368, 5.526, 21.012], [8.0, 0.805, 18.863], [4.272, 4.159, 22.798], [4.272, 7.936, 24.185], [3.095, 4.394, 16.222], [1.055, 6.492, 16.373], [7.773, 2.689, 24.186], [4.32, 6.849, 20.432], [5.944, 4.439, 19.126], [4.273, 9.409, 22.799], [9.025, 6.529, 18.707], [0.561, 8.5, 16.617], [2.533, 9.473, 19.207], [9.524, 0.024, 23.086], [0.777, 9.41, 22.799], [2.523, 5.274, 23.085], [7.772, 4.16, 22.796], [6.023, 8.172, 20.783], [5.724, 2.784, 20.347], [7.634, 8.581, 18.762], [9.51, 8.166, 20.68], [0.79, 0.254, 19.115], [9.523, 1.392, 24.558], [0.772, 6.685, 22.601], [2.83, 1.852, 17.314], [4.328, 10.472, 15.178], [6.565, 4.874, 10.382], [6.548, 0.247, 14.479], [9.708, 2.597, 15.293], [6.779, 3.975, 16.072], [8.96, 1.498, 14.062], [5.746, 7.116, 15.114], [5.105, 0.549, 13.743], [6.276, 0.186, 17.184], [7.776, 3.785, 19.788], [10.275, 3.685, 17.173], [1.992, 7.119, 13.322], [8.481, 6.23, 13.993], [0.804, 8.188, 18.757], [9.013, 3.844, 10.729], [2.502, 0.876, 15.961], [2.522, 2.872, 20.203], [1.338, 4.776, 16.785], [3.095, 2.28, 14.628], [5.75, 3.285, 17.456], [7.5, 1.13, 17.41], [6.354, 5.916, 16.136], [4.013, 5.103, 19.275], [6.118, 8.415, 16.069], [5.32, 3.779, 14.793], [7.871, 4.835, 17.538], [7.648, 6.942, 17.334], [8.033, 2.289, 16.439], [0.624, 1.41, 15.701], [2.608, 4.505, 19.836], [1.384, 4.251, 13.448], [0.922, 9.086, 14.757], [7.98, 0.263, 13.725]]}, "structure_after_r2SCAN": {"cell_angstrom": [10.5, 10.5, 30.0], "elements": "O O O O Si O O Si O O O Si O O Si O O Si O O O O O O O O O O Si O Si O Si O O Si O Si O O O O Si O Si O O Si O O Si Si Si O O Si O O O O O Si Si O Si Si O Si Si Si O O O O O O O O O O Hf Hf Hf Hf Hf O Hf O O Hf Hf O O O O O O O O Hf O O O Hf Hf O Hf O O Hf Hf O Hf O O Hf O O O O O O Hf O O Hf Hf Hf O O Hf Hf Hf O Hf O O O O O O O O O O O O Nb Nb O Be Be O O O O Nb O O Nb O Nb O O Be O O O O O Nb O O Be Be O Be", "tags": "010000101011000010001100101101100111011101101010101010001111111000110110212121212221211122121222221122121221111222212111122112112111222211111221111111111111111111111111111111111", "positions_angstrom": [[1.927, 1.31, 7.779], [6.889, 0.606, 11.13], [3.949, 4.829, 6.008], [0.362, 1.265, 5.658], [1.901, 1.433, 6.146], [4.692, 8.739, 5.524], [2.766, 4.956, 13.615], [2.369, 4.428, 6.138], [1.841, 9.936, 16.969], [0.579, 6.617, 7.582], [0.703, 4.0, 12.115], [3.21, 6.6, 13.352], [9.398, 4.539, 7.359], [5.057, 4.369, 8.208], [8.849, 8.543, 6.204], [2.846, 0.21, 5.632], [0.634, 9.378, 12.115], [0.757, 1.27, 8.895], [10.086, 7.746, 5.482], [2.122, 8.178, 6.003], [8.0, 9.69, 12.872], [8.147, 5.817, 12.212], [7.41, 8.107, 5.571], [7.438, 3.297, 8.584], [5.342, 2.553, 10.135], [5.612, 6.641, 6.817], [4.867, 7.854, 9.576], [2.778, 8.702, 10.838], [5.364, 5.053, 6.778], [8.613, 7.347, 15.939], [0.606, 8.412, 13.386], [6.166, 9.104, 7.642], [8.04, 3.655, 7.107], [9.771, 7.508, 13.537], [0.42, 5.074, 9.69], [9.02, 7.938, 9.394], [9.86, 1.13, 8.091], [7.146, 9.528, 11.526], [4.551, 1.068, 12.223], [0.615, 2.498, 9.921], [2.357, 2.89, 5.584], [7.963, 8.81, 10.302], [8.064, 5.248, 10.698], [6.804, 4.389, 6.297], [3.41, 3.949, 14.799], [1.598, 4.3, 7.593], [5.603, 8.86, 11.77], [5.981, 8.136, 6.334], [8.115, 4.623, 14.794], [1.528, 5.65, 5.383], [5.366, 1.091, 10.826], [9.491, 1.085, 6.504], [6.055, 3.743, 9.328], [8.904, 10.156, 6.052], [3.611, 9.394, 7.83], [0.962, 7.053, 6.064], [4.047, 7.112, 14.573], [0.067, 8.175, 9.9], [8.584, 6.385, 9.664], [1.144, 10.511, 9.81], [6.688, 7.307, 13.893], [5.525, 10.229, 15.665], [4.301, 8.073, 11.077], [8.875, 8.168, 7.778], [4.966, 9.235, 8.721], [0.256, 5.11, 8.097], [4.01, 6.727, 11.946], [0.083, 3.821, 10.669], [3.306, 9.262, 6.23], [1.199, 9.138, 10.61], [4.904, 0.032, 9.671], [8.444, 2.309, 6.284], [2.145, 7.125, 24.442], [2.154, 0.701, 20.871], [2.141, 1.875, 24.444], [5.993, 6.836, 18.718], [5.643, 9.565, 24.5], [9.52, 3.2, 19.927], [3.89, 1.915, 22.49], [5.665, 5.996, 20.909], [9.143, 5.754, 22.97], [3.893, 3.168, 24.074], [0.394, 8.417, 24.072], [9.106, 4.87, 18.841], [7.392, 8.418, 24.072], [0.816, 5.425, 18.686], [0.352, 7.284, 20.331], [9.072, 0.861, 20.846], [7.392, 1.918, 22.489], [0.393, 3.167, 24.073], [0.481, 2.024, 20.418], [2.144, 9.565, 24.504], [9.216, 9.927, 17.07], [0.394, 4.639, 22.684], [0.389, 1.916, 22.488], [2.143, 4.316, 24.502], [9.142, 7.122, 24.442], [7.39, 7.167, 22.487], [3.935, 8.73, 18.796], [3.771, 2.068, 20.411], [5.641, 7.124, 24.442], [9.143, 4.313, 24.495], [2.122, 8.428, 20.51], [2.145, 0.503, 22.975], [9.141, 10.059, 19.084], [5.643, 1.875, 24.444], [5.643, 5.754, 22.971], [3.831, 0.725, 18.96], [9.265, 5.948, 20.786], [7.347, 7.455, 20.352], [5.513, 10.005, 19.165], [7.392, 9.89, 22.684], [5.643, 0.504, 22.974], [9.144, 9.562, 24.495], [5.644, 4.316, 24.499], [7.431, 2.317, 20.418], [3.891, 7.165, 22.485], [0.379, 4.282, 14.78], [5.749, 0.786, 20.777], [1.993, 5.959, 20.89], [7.59, 1.192, 18.752], [3.893, 4.638, 22.685], [3.892, 8.416, 24.072], [2.78, 4.588, 16.182], [0.763, 6.758, 16.267], [7.393, 3.168, 24.073], [3.952, 7.269, 20.301], [5.585, 4.839, 19.023], [3.893, 9.888, 22.685], [8.632, 6.917, 18.618], [0.159, 8.756, 16.532], [2.171, 9.882, 19.081], [9.144, 0.503, 22.972], [0.397, 9.89, 22.686], [2.143, 5.753, 22.972], [7.392, 4.64, 22.683], [5.654, 8.597, 20.664], [5.347, 3.21, 20.248], [7.262, 8.975, 18.633], [9.128, 8.606, 20.561], [0.417, 0.652, 18.999], [9.143, 1.871, 24.445], [0.392, 7.164, 22.488], [2.49, 2.047, 17.16], [4.026, 10.65, 15.052], [6.524, 4.88, 10.392], [6.27, 0.441, 14.366], [9.378, 2.868, 15.199], [6.475, 4.251, 16.017], [8.626, 1.768, 13.975], [5.485, 7.352, 14.99], [4.814, 0.683, 13.633], [5.911, 0.476, 17.056], [7.415, 4.235, 19.747], [9.911, 3.997, 17.076], [1.762, 7.28, 13.247], [8.247, 6.482, 13.94], [0.414, 8.56, 18.645], [8.957, 3.896, 10.739], [2.148, 1.074, 15.81], [2.144, 3.292, 20.065], [1.005, 5.04, 16.675], [2.793, 2.491, 14.517], [5.446, 3.582, 17.411], [7.105, 1.452, 17.292], [6.019, 6.196, 16.037], [3.648, 5.506, 19.168], [5.87, 8.662, 15.975], [5.027, 3.982, 14.757], [7.503, 5.178, 17.471], [7.254, 7.308, 17.214], [7.684, 2.568, 16.331], [0.279, 1.687, 15.608], [2.216, 4.928, 19.705], [1.185, 4.409, 13.42], [0.745, 9.329, 14.707], [7.719, 0.463, 13.642]]}, "run_times": ["melt and quench of 2 cells with the learned potential PET-MAD, 64 runs (177 atoms): 2,100 to 5,420 s each on 4 vCPUs (AMD EPYC, Intel Xeon).", "r²SCAN relaxation, 127 runs (177 atoms): 115 to 738 s each on 16 vCPUs (AMD EPYC, Intel Xeon).", "HSE06 single point, 4 runs (177 atoms): 435 to 541 s each on 16 vCPUs (AMD EPYC)."]}